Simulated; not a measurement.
{"formula": "C22H20Br2N4O6S2", "space_group": "P-1", "property": "relaxed structure and formation energy", "method": {"name": "r²SCAN+rVV10", "program": "dft", "known_error": "On molecular and organic crystals with hydrogen in our tests, none with a Hubbard U, it put 14 formation energies 0.1 eV per atom below their measured enthalpies, and made volumes 5% too small, on average. Its competing phases and elements may have used any of our builds. Put on one zero, their energies agreed within 0.13 meV per atom in nine of ten, but about one magnetic run in fifty ended in another state."}, "notes": ["The hull is built from a list of measured and predicted phases of these elements, in the same method. Most of those were relaxed by a learned potential and then loosely by DFT, which in a few left the potential's cell as it was.", "The formation energy leaves out zero-point energy, which matters with so much hydrogen, and in our tests those of compounds rich in N–H bonds lay 0.06 to 0.19 eV per atom below their measured enthalpies.", "The cohesive energy is relative to free atoms, and not to free molecules.", "An organic compound can lie far above the hull and still keep, since its bonds change only over high barriers.", "The groups are judged by their atoms' distances, and leave out bonds to metals.", "A label such as C1 counts that element's sites, in the structure's order.", "The formation energy is relative to graphite, H₂ molecules, O₂ molecules, N₂ molecules, orthorhombic S₈ and solid Br₂.", "Our list of phases has no other structure of this formula, so none was compared.", "In a crystal of molecules, the gap in r²SCAN+rVV10 was typically 35 to 45% narrower than by G₀W₀ in our tests."], "values": {"formation_energy_eV_per_atom": -0.146, "energy_above_hull_meV_per_atom": 344, "cohesive_energy_eV_per_atom": 4.82, "band_gap_eV": 2.56, "gap_is_direct": false, "least_direct_gap_eV": 2.59, "density_g_per_cm3": 1.86, "volume_Å3_per_atom": 10.53, "magnetic_order": "none", "covalent_groups_of_non_metals_per_formula_unit": {"C10H8N2O2": 1, "C6H6BrNO2S": 2}, "dimensions_of_bonding": 0, "is_polar": false, "nearest_neighbours_Å": {"H–N": 1.02, "C–H": 1.08, "O–N": 1.3, "C–C": 1.37, "O–S": 1.44, "C–Br": 1.9}, "neighbours": {"C1": "3 C (2 at 1.40 and 1 at 1.46 Å)", "C2, C3, C8, C9, C10 and C11": "1 H at 1.08 to 1.09 Å and 2 C at 1.37 to 1.40 Å (C–C–C 119 to 121°)", "C4 and C5": "1 H at 1.08 Å, 1 N at 1.35 to 1.36 Å and 1 C at 1.37 Å (N–C–C 121°)", "C6": "2 C at 1.39 and 1.40 Å (121° apart) and 1 Br at 1.90 Å", "C7": "2 C at 1.39 and 1.40 Å (119° apart) and 1 S at 1.78 Å", "H1, H2, H3, H4, H6, H7, H8 and H10": "1 C at 1.08 to 1.09 Å", "H5 and H9": "1 N at 1.02 to 1.03 Å, facing 1 O at 1.76 to 1.97 Å (N–H···O 134 to 174°)", "O1 and O3": "1 S at 1.44 Å", "O2": "1 N at 1.30 Å", "N1": "1 O at 1.30 Å and 2 C at 1.35 and 1.36 Å", "N2": "2 H at 1.02 and 1.03 Å (119° apart) and 1 S at 1.60 Å", "S": "2 O at 1.44 Å (119° apart), 1 N at 1.60 Å and 1 C at 1.78 Å", "Br": "1 C at 1.90 Å"}, "lowest_mixture_of_other_formulas": [{"formula": "C", "share_of_atoms": 0.393}, {"formula": "(NH4)2SO4", "space_group": "Pna2_1", "share_of_atoms": 0.268, "formation_energy_eV_per_atom": -0.92, "structure_is_from": "the Materials Project"}, {"formula": "NH4Br", "space_group": "P-43m", "share_of_atoms": 0.214, "formation_energy_eV_per_atom": -0.6, "structure_is_from": "the Materials Project"}, {"formula": "H2O", "space_group": "R-3", "share_of_atoms": 0.107, "formation_energy_eV_per_atom": -1.067, "structure_is_from": "the Materials Project"}, {"formula": "S", "share_of_atoms": 0.018}], "energy_above_that_mixture_meV_per_atom": 344}, "structure": {"cell": {"a": 7.79, "b": 8.273, "c": 10.315, "alpha": 98.63, "beta": 97.07, "gamma": 113.65}, "sites": [["C", "2i", 0.043, 0.4978, 0.441], ["C", "2i", 0.077, 0.6321, 0.3665], ["C", "2i", 0.0948, 0.3589, 0.3957], ["C", "2i", 0.154, 0.6244, 0.2544], ["C", "2i", 0.1701, 0.3543, 0.2823], ["C", "2i", 0.2893, 0.8723, 0.856], ["C", "2i", 0.322, 0.9771, 0.7594], ["C", "2i", 0.3337, 0.725, 0.8462], ["C", "2i", 0.4108, 0.9379, 0.6575], ["C", "2i", 0.4164, 0.6845, 0.7414], ["C", "2i", 0.4595, 0.7933, 0.6487], ["H", "2i", 0.0422, 0.7451, 0.3928], ["H", "2i", 0.0776, 0.2501, 0.4467], ["H", "2i", 0.18, 0.7225, 0.1923], ["H", "2i", 0.2058, 0.2469, 0.2407], ["H", "2i", 0.2888, 0.3004, 0.9634], ["H", "2i", 0.3007, 0.6408, 0.9191], ["H", "2i", 0.4358, 0.0212, 0.5841], ["H", "2i", 0.4446, 0.5658, 0.7324], ["H", "2i", 0.4901, 0.382, 0.8887], ["H", "2i", 0.4738, 0.2367, 0.4323], ["O", "2i", 0.0377, 0.0695, 0.7501], ["O", "2i", 0.2678, 0.478, 0.1036], ["O", "2i", 0.3031, 0.2194, 0.636], ["N", "2i", 0.1993, 0.4858, 0.2121], ["N", "2i", 0.3444, 0.3098, 0.879], ["S", "2i", 0.2399, 0.1485, 0.7499], ["Br", "2i", 0.1774, 0.9201, 0.0015]], "relaxed_in": "r²SCAN+rVV10", "before_relaxation": {"source": "a measured one from the Crystallography Open Database", "space_group": "P-1", "cell": {"a": 8.181, "b": 8.421, "c": 10.25, "alpha": 98.77, "beta": 95.52, "gamma": 114.52}, "sites": [["C", "2i", 0.0431, 0.497, 0.4404], ["C", "2i", 0.0721, 0.622, 0.3604], ["C", "2i", 0.0991, 0.3647, 0.4004], ["C", "2i", 0.1513, 0.6146, 0.2501], ["C", "2i", 0.1763, 0.3598, 0.288], ["C", "2i", 0.2855, 0.8762, 0.8557], ["C", "2i", 0.3186, 0.9771, 0.7572], ["C", "2i", 0.3311, 0.7342, 0.848], ["C", "2i", 0.404, 0.9372, 0.6553], ["C", "2i", 0.4126, 0.6948, 0.7454], ["C", "2i", 0.4521, 0.7973, 0.6493], ["H", "2i", 0.0366, 0.7128, 0.3827], ["H", "2i", 0.0838, 0.2782, 0.4508], ["H", "2i", 0.1701, 0.701, 0.1991], ["H", "2i", 0.211, 0.269, 0.2626], ["H", "2i", 0.3003, 0.3001, 0.9425], ["H", "2i", 0.3061, 0.6654, 0.9128], ["H", "2i", 0.4293, 0.0054, 0.5901], ["H", "2i", 0.4415, 0.5985, 0.7404], ["H", "2i", 0.4631, 0.3718, 0.8755], ["H", "2i", 0.4894, 0.2276, 0.419], ["O", "2i", 0.0556, 0.0757, 0.75], ["O", "2i", 0.2778, 0.4786, 0.1059], ["O", "2i", 0.3135, 0.2202, 0.6352], ["N", "2i", 0.2029, 0.4843, 0.2136], ["N", "2i", 0.3488, 0.304, 0.8774], ["S", "2i", 0.2475, 0.1496, 0.7484], ["Br", "2i", 0.1727, 0.9216, 0.0005]]}}, "measured": ["Measured at 298 K: a = 8.181 Å, b = 8.421 Å, c = 10.250 Å, α = 98.77°, β = 95.52° and γ = 114.52° (Goud et al., Crystal Growth & Design, 2011; COD 4500670). The relaxed volume is 5.7% smaller. In the measured cell, the relaxed fractional coordinates put every atom but H within 0.14 Å of its measured place, and every H within 0.29 Å. A measured place of H is often rough, above all where it was found with X-rays, which hardly see H and put it too near the atom that it is bonded to."], "notes_on_the_results": {"notes": ["DFT reaches this structure both by itself and after a learned potential has taken the relaxation's first steps. No distortion of lower symmetry was looked for, except any that an order of spins or orbitals brings, so the crystal may be unstable against one.", "Its volume ends 6% smaller than in the measured structure from which it began. The calculation leaves out thermal and zero-point expansion.", "The strongest bonds, judged by their lengths, form separate C₁₀H₈O₂N₂ and C₆H₆O₂NSBr groups, and the shortest contact between those is H–O at 1.76 Å. Between atoms other than H it is O–N at 2.77 Å.", "No moments survive from a start with parallel spins.", "The band gap is indirect, from Γ to the zone-boundary point k = (0.5, 0, −0.5). The least direct gap lies at the zone-boundary point k = (0.5, 0, −0.5). Here k is in the reciprocal axes of the conventional cell."]}, "run_times": {"relaxation_and_ground_state": ["The learned potential PET-MAD, first guess at the structure, which DFT may not use (56 atoms): 40 s on 4 vCPUs (AMD EPYC).", "r²SCAN+rVV10 single point, 2 runs (56 atoms, 18 k-points, spin-polarised): 22 to 25 s each on 16 vCPUs (Intel Xeon).", "r²SCAN+rVV10 relaxation, 4 runs (56 atoms): from 14 s (75 k-points, 2 steps) to 43 s (18 k-points, 14 steps) on 16 vCPUs, summing to 1.7 min.", "r²SCAN+rVV10 single point with band energies, 2 runs (56 atoms, 18 k-points): 28 s (bands at 30 k-points) and 38 s (bands at 77 k-points) on 16 vCPUs (Intel Xeon).", "Together these used 61 vCPU-minutes."]}}